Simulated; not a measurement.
{"material": "amorphous Hf oxynitride with 49% N", "nominal_atomic_percent": {"Hf": 38.37, "N": 30.2, "O": 31.43}, "how_its_cells_were_made": "The learned potential PET-MAD-S 1.6 cooled 6 melts of about 99 atoms (starting temperature 4400 to 4500 K) at 98 to 99 K/ps, with its pressure corrected to DFT's, to 45% of their starting temperature, and then to 300 K in a few ps. VASP, in r²SCAN+rVV10 without spin, then relaxed each glass's atoms and volume at 0 K. Springs kept the hot anions from pairing. So fast a quench leaves more disorder than a real glass has, and the composition may really crystallise or unmix.", "cell": "Number 4 of 6. One cell's values scatter about the glass's.", "atoms_in_the_cell": {"Hf": 38, "N": 30, "O": 31}, "structure": {"method": "A learned potential's quench, last relaxed in r²SCAN+rVV10 by our DFT code.", "cubic_cell_side_angstrom": 10.827, "positions_angstrom": {"Hf": [[4.29, 10.45, 0.7], [3.84, 8.48, 6.11], [6.76, 10.19, 9.26], [6.71, 4.68, 5.82], [5.99, 9.82, 3.56], [1.94, 2.52, 10.1], [9.03, 9.35, 2.91], [6.54, 7.44, 8.05], [5.08, 2.11, 9.4], [2.88, 0.38, 4.16], [3.46, 8.35, 9.38], [8.73, 7.19, 5.2], [7.69, 4.68, 9.78], [0.25, 1.62, 6.48], [0.46, 8.42, 7.48], [4.12, 5.97, 3.27], [10.12, 3.38, 0.51], [9.87, 4.28, 5.05], [10.19, 0.72, 9.51], [3.98, 5.38, 8.72], [1.29, 8.62, 1.78], [1.66, 5.85, 0.49], [5.21, 0.75, 6.37], [8.2, 2.4, 7.61], [1.12, 6.69, 4.47], [0.26, 0.7, 2.32], [6.36, 7.64, 0.53], [3.41, 3.8, 6.05], [9.45, 8.57, 10.65], [8.4, 10.21, 6.0], [1.72, 3.79, 3.22], [7.03, 4.74, 2.55], [2.73, 0.4, 8.05], [7.44, 1.64, 0.65], [0.13, 5.12, 8.03], [4.82, 2.69, 3.13], [8.16, 1.65, 3.78], [9.58, 6.37, 2.11]], "N": [[10.37, 9.84, 1.31], [5.52, 4.51, 4.09], [7.66, 8.23, 9.68], [5.21, 9.0, 10.12], [6.79, 2.66, 2.44], [9.67, 0.24, 4.17], [3.33, 0.94, 10.03], [3.15, 6.5, 10.15], [4.44, 7.29, 7.76], [6.55, 1.22, 8.0], [5.88, 0.68, 10.72], [8.57, 4.8, 0.97], [4.45, 10.08, 4.89], [2.6, 5.09, 4.64], [2.22, 6.72, 2.39], [7.34, 6.47, 6.49], [0.43, 1.54, 0.28], [8.1, 3.04, 5.43], [10.55, 6.0, 5.96], [4.05, 2.11, 4.93], [10.33, 7.76, 3.54], [9.46, 0.69, 7.3], [0.02, 7.08, 0.58], [8.93, 2.58, 9.79], [8.23, 7.87, 1.52], [4.36, 10.12, 7.5], [8.33, 5.48, 3.96], [7.64, 8.83, 4.43], [1.64, 10.06, 3.07], [1.04, 1.68, 8.41]], "O": [[2.65, 9.18, 0.37], [9.5, 2.24, 2.18], [1.2, 3.98, 1.26], [5.69, 6.09, 1.79], [1.85, 8.06, 5.85], [6.41, 3.19, 10.53], [3.76, 3.66, 9.83], [2.33, 4.62, 7.62], [4.94, 4.64, 6.89], [0.68, 4.29, 9.84], [5.38, 8.93, 1.88], [6.11, 6.01, 9.64], [0.06, 5.02, 3.35], [7.02, 9.36, 7.31], [3.59, 3.99, 2.29], [7.14, 4.05, 7.9], [9.24, 5.53, 8.9], [0.62, 2.94, 4.88], [2.03, 9.34, 8.28], [4.55, 7.39, 4.57], [0.81, 6.92, 8.56], [10.43, 9.5, 9.08], [1.92, 1.81, 2.89], [1.86, 0.45, 6.02], [9.62, 8.67, 6.39], [10.16, 3.45, 7.05], [8.42, 10.78, 10.37], [7.49, 0.06, 2.4], [3.96, 2.04, 7.52], [6.85, 0.54, 5.0], [4.48, 0.63, 2.54]]}}, "density": {"method": "The volume that VASP's r²SCAN+rVV10 gave after the learned potential's quench.", "known_error": "It was 4% from the measured density (root mean square) in 45 oxide glasses and dense films.", "g_per_cm3": 10.1}, "thermal_conductivity": {"method": "Calculated by the harmonic theory of Allen and Feldman, in r²SCAN+rVV10 without spin, by our plane-wave PAW DFT code. That relaxed the cell's atoms again at its volume, to 0.003 eV/Å, and found its force constants by perturbation theory, at 500 eV and Γ. They were interpolated to 4×4×4 wavevectors, with the long-ranged forces of the Born charges. A mode's diffusivity sums its couplings to the others by the heat flux, and we gave that sum's delta function a Gaussian's standard deviation of 1.1 meV, which is four spacings of the lower half of the modes. The modes have Bose–Einstein statistics, and the structure is frozen at every temperature. Anharmonicity, the long free paths of sound waves, any electrons' heat and a film's interfaces are left out.", "known_error": "It usually reads low, and it failed its check on films. For about 55 bulk oxide glasses at room temperature, it gave a median 0.8 of the measured value, and 0.65 to 1.1 for eight in ten. About a quarter of those were measured as diffusivities, which we multiplied by our own heat capacities. For 19 oxide and nitride films the median was 0.8 too, but that range was 0.5 to 1.6, and it predicted the changes between one laboratory's films no better than assuming none. In–Zn and In–Ga–Zn oxides read 0.45 to 0.75, and no oxide of Hf or Zr could be checked. Other temperatures are nearly unchecked, and the cold values can be much lower still, as Si₃N₄'s was at 100 K.", "at_300_k_w_per_m_k": 0.835, "along_x_y_and_z_at_300_k_w_per_m_k": [0.846, 0.855, 0.804], "by_temperature_w_per_m_k": {"100 K": 0.424, "150 K": 0.572, "200 K": 0.687, "250 K": 0.773, "300 K": 0.835, "400 K": 0.914, "500 K": 0.958, "600 K": 0.984}}, "dielectric_response": {"method": "Perturbation theory in r²SCAN+rVV10 by our DFT code, on a shifted 2×2×2 mesh, with the ions' part from the harmonic modes at Γ. One soft mode can dominate that part in a cell.", "known_error": "These weren't themselves checked against measurements. In 356 oxide cells both constants were a median 2% above those of a method in VASP, whose static constant erred by about 25% against measured oxides. That one was 1.6 to 1.8 times too high for five of nine films with much La or Zr, and only 0.4 to 0.6 of the four highest measured constants, those of Nb₂O₅, SrTa₂O₆, LaLuO₃ and a bismuth borate.", "electronic_dielectric_constant": 6.04, "static_dielectric_constant": 30.0, "mean_born_charges_e": {"Hf": 4.98, "N": -3.45, "O": -2.77}}, "run_times": ["r²SCAN+rVV10 relaxation, perturbation theory with a field and Allen–Feldman sums in our DFT code (99 atoms): 965 s on 16 vCPUs (AMD EPYC)."]}